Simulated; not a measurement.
{"material": "amorphous Si₆₂Ca₂₉Zr₉ oxide", "nominal_atomic_percent": {"Ca": 10.7, "O": 63.1, "Si": 22.88, "Zr": 3.32}, "how_its_cells_were_made": "The learned potential PET-MAD-S 1.6 cooled 6 melts of about 100 atoms (starting temperature 3900 to 4100 K) at 86 to 90 K/ps, with its pressure corrected to DFT's, to 45% of their starting temperature, and then to 300 K in a few ps. VASP, in r²SCAN+rVV10 without spin, then relaxed each glass's atoms and volume at 0 K. Springs kept the hot anions from pairing. So fast a quench leaves more disorder than a real glass has, and the composition may really crystallise or unmix.", "cell": "Number 4 of 6. One cell's values scatter about the glass's.", "atoms_in_the_cell": {"Ca": 11, "O": 63, "Si": 23, "Zr": 3}, "structure": {"method": "A learned potential's quench, last relaxed in r²SCAN+rVV10 by our DFT code.", "cubic_cell_side_angstrom": 11.531, "positions_angstrom": {"Ca": [[0.66, 0.32, 11.24], [6.84, 0.18, 4.13], [3.61, 6.38, 9.86], [9.22, 5.18, 4.3], [1.8, 2.33, 5.53], [9.69, 7.76, 7.2], [3.01, 11.53, 2.4], [7.74, 8.47, 2.78], [2.0, 8.23, 6.24], [7.59, 7.5, 10.94], [9.93, 1.92, 4.97]], "O": [[0.18, 0.9, 5.98], [9.14, 0.34, 3.56], [3.38, 1.27, 7.0], [11.53, 6.44, 3.55], [8.01, 7.69, 8.65], [10.1, 3.44, 3.18], [5.47, 2.8, 6.66], [8.87, 8.84, 0.59], [3.86, 3.15, 8.72], [4.04, 10.47, 9.89], [6.12, 6.31, 7.23], [1.24, 1.21, 1.75], [4.32, 8.59, 5.33], [0.69, 3.69, 1.05], [7.65, 11.24, 1.64], [5.73, 2.77, 3.99], [2.29, 8.43, 10.47], [5.37, 0.96, 8.7], [11.42, 9.4, 11.29], [1.26, 4.7, 5.72], [7.69, 3.79, 2.57], [8.22, 6.82, 5.65], [5.02, 10.98, 5.97], [4.3, 7.78, 2.79], [0.7, 3.31, 7.69], [2.41, 10.43, 6.63], [3.54, 4.22, 11.01], [5.21, 11.28, 2.32], [3.19, 2.97, 1.53], [3.86, 1.48, 10.75], [7.11, 4.49, 5.49], [11.33, 9.32, 6.74], [9.14, 1.86, 1.28], [9.4, 4.38, 0.66], [5.24, 4.39, 1.86], [11.41, 1.02, 8.84], [2.42, 10.6, 0.44], [2.94, 6.6, 4.71], [4.4, 8.81, 0.4], [1.03, 10.31, 9.24], [7.66, 1.86, 5.47], [6.78, 9.52, 4.71], [11.29, 5.87, 7.59], [11.14, 6.54, 0.87], [6.01, 0.08, 11.18], [4.21, 6.22, 0.54], [9.13, 6.77, 2.72], [11.51, 7.79, 9.22], [6.08, 8.92, 7.29], [10.26, 11.07, 1.18], [2.99, 0.53, 4.58], [5.72, 6.48, 4.61], [2.66, 5.33, 2.14], [1.1, 5.54, 9.97], [10.72, 3.46, 9.86], [5.6, 7.41, 9.55], [6.23, 1.97, 1.47], [2.2, 6.91, 8.01], [1.62, 2.48, 10.04], [6.45, 7.49, 1.3], [1.52, 3.25, 3.52], [10.87, 8.72, 2.29], [10.22, 4.02, 6.01]], "Si": [[4.86, 7.52, 1.26], [4.83, 0.33, 10.11], [10.3, 9.44, 0.93], [0.79, 8.96, 10.03], [3.76, 4.59, 1.15], [5.65, 9.46, 5.83], [0.02, 4.47, 6.73], [0.83, 6.47, 8.7], [6.46, 7.6, 8.21], [9.15, 3.38, 1.89], [10.64, 7.08, 2.3], [3.29, 9.61, 11.09], [6.54, 2.97, 5.43], [9.12, 0.4, 1.97], [4.6, 2.05, 7.77], [6.17, 3.24, 2.45], [1.64, 2.74, 1.97], [0.24, 2.56, 9.07], [4.34, 7.29, 4.31], [3.19, 2.85, 10.2], [6.2, 0.36, 1.23], [3.46, 11.48, 5.97], [6.81, 6.08, 5.79]], "Zr": [[1.6, 5.32, 3.77], [11.21, 4.76, 11.39], [0.48, 11.04, 7.33]]}}, "density": {"method": "The volume that VASP's r²SCAN+rVV10 gave after the learned potential's quench.", "known_error": "It was 4% from the measured density (root mean square) in 45 oxide glasses and dense films.", "g_per_cm3": 2.57}, "thermal_conductivity": {"method": "Calculated by the harmonic theory of Allen and Feldman, in r²SCAN+rVV10 without spin, by our plane-wave PAW DFT code. That relaxed the cell's atoms again at its volume, to 0.003 eV/Å, and found its force constants by perturbation theory, at 500 eV and Γ. They were interpolated to 4×4×4 wavevectors, with the long-ranged forces of the Born charges. A mode's diffusivity sums its couplings to the others by the heat flux, and we gave that sum's delta function a Gaussian's standard deviation of 1.3 meV, which is four spacings of the lower half of the modes. The modes have Bose–Einstein statistics, and the structure is frozen at every temperature. Anharmonicity, the long free paths of sound waves, any electrons' heat and a film's interfaces are left out.", "known_error": "It usually reads low, and it failed its check on films. For about 55 bulk oxide glasses at room temperature, it gave a median 0.8 of the measured value, and 0.65 to 1.1 for eight in ten. About a quarter of those were measured as diffusivities, which we multiplied by our own heat capacities. For 19 oxide and nitride films the median was 0.8 too, but that range was 0.5 to 1.6, and it predicted the changes between one laboratory's films no better than assuming none. In–Zn and In–Ga–Zn oxides read 0.45 to 0.75, and no oxide of Hf or Zr could be checked. Other temperatures are nearly unchecked, and the cold values can be much lower still, as Si₃N₄'s was at 100 K.", "cautions": ["Some of these results are doubtful; see the notes after them."], "at_300_k_w_per_m_k": 0.757, "along_x_y_and_z_at_300_k_w_per_m_k": [0.685, 0.765, 0.821], "by_temperature_w_per_m_k": {"100 K": 0.415, "150 K": 0.552, "200 K": 0.644, "250 K": 0.709, "300 K": 0.757, "400 K": 0.825, "500 K": 0.867, "600 K": 0.895}, "notes_on_the_results": {"cautions": ["In this cell, some interpolated modes away from Γ are imaginary, and are left out."]}}, "dielectric_response": {"method": "Perturbation theory in r²SCAN+rVV10 by our DFT code, on a shifted 2×2×2 mesh, with the ions' part from the harmonic modes at Γ. One soft mode can dominate that part in a cell.", "known_error": "These weren't themselves checked against measurements. In 356 oxide cells both constants were a median 2% above those of a method in VASP, whose static constant erred by about 25% against measured oxides. That one was 1.6 to 1.8 times too high for five of nine films with much La or Zr, and only 0.4 to 0.6 of the four highest measured constants, those of Nb₂O₅, SrTa₂O₆, LaLuO₃ and a bismuth borate.", "electronic_dielectric_constant": 2.45, "static_dielectric_constant": 6.68, "mean_born_charges_e": {"Ca": 2.33, "O": -1.76, "Si": 3.17, "Zr": 4.21}}, "run_times": ["r²SCAN+rVV10 relaxation, perturbation theory with a field and Allen–Feldman sums in our DFT code (100 atoms): 461 s on 16 vCPUs (AMD EPYC)."]}